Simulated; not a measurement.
{"formula": "FeSbTe", "space_group": "Pmn2_1", "property": "band gap", "method": {"name": "HSE06, without phonons or spin–orbit coupling", "program": "dft", "known_error": "In our tests HSE06 left no gap in two magnets that are measured to have one of about 1 eV or more."}, "notes": ["The calculation keeps the crystal's symmetry, so it could miss a gap that needs orbitals or charges to order, or atoms to pair.", "The remaining notes are on the crystal's structure and ground state.", "r²SCAN can give a metal moments that are too large, or that the real one lacks, and can choose the wrong order."], "caution": "The crystal's structure or ground state is in some doubt; see the notes after the results.", "structure": {"cell": {"a": 3.662, "b": 5.467, "c": 6.401}, "sites": [["Fe", "2a", 0, 0.2468, 0], ["Sb", "2a", 0, 0.4616, 0.3538], ["Te", "2a", 0, 0.048, 0.637]], "relaxed_in": "r²SCAN", "starting_structure": "a calculated one from the Alexandria database"}, "values": {"band_gap_eV": 0.0}, "ground_state": {"method": "r²SCAN", "program": "dft", "energy_above_hull_meV_per_atom": 80, "band_gap_eV": 0.0, "band_gap_with_spin_orbit_eV": 0.0, "magnetic_order": "antiferromagnetic"}, "notes_on_the_results": {"notes": ["The remaining notes are on the crystal's structure and ground state.", "The ground state's bands, in r²SCAN, touch or overlap only slightly, and that functional can close a real gap."]}, "run_times": {"this_property": ["HSE06 single point with band energies, 2 runs (6 atoms, 128 k-points, bands at 9 k-points, spin-polarised): 6.4 to 11 min each on 16 vCPUs (AMD EPYC).", "PBEsol+U single point, 4 runs (6 atoms, 24 k-points, spin-polarised): 6 to 10 s each on 4 vCPUs (AMD EPYC), summing to 33 s.", "PBEsol+U search for the lowest filling of the orbitals (6 atoms, 24 k-points, spin-polarised, light settings): 23 s on 4 vCPUs (AMD EPYC).", "PBEsol+U single point, 4 runs (6 atoms, 24 k-points, spin-polarised): 18 to 30 s each on 4 vCPUs (AMD EPYC), summing to 91 s.", "Together these used 4.9 vCPU-hours."]}}